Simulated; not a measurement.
{"formula": "ZnTe", "space_group": "P6_422", "property": "quasiparticle band gap", "method": {"name": "G₀W₀ from r²SCAN, without phonons or spin–orbit coupling, but for the values that name the coupling", "program": "dft", "known_error": "In our tests on 16 semiconductors with heavy atoms, none an oxide, G₀W₀ from r²SCAN missed the measured band gap by 0.2 eV on average without spin–orbit coupling, and by 0.13 with it."}, "notes": ["For the gap with spin–orbit coupling, each band edge is moved as the coupling moves it in r²SCAN.", "The DFT code gives the quasiparticle levels, and our own scripts extrapolate them in plane waves and k-points and interpolate them onto a denser mesh of k-points.", "Coordinates of k are in the reciprocal axes of the conventional cell."], "structure": {"cell": {"a": 4.272, "c": 9.674}, "sites": [["Zn", "3c", 0.5, 0, 0], ["Te", "3d", 0.5, 0, 0.5]], "relaxed_in": "r²SCAN+rVV10", "starting_structure": "a calculated one from the Materials Project"}, "values": {"band_gap_eV": 1.56, "gap_type": "direct", "valence_top_at": "Γ", "conduction_bottom_at": "Γ", "least_direct_gap_eV": 1.56, "numerical_error_eV": 0.05, "quasiparticle_weight_at_valence_top": 0.78, "quasiparticle_weight_at_conduction_bottom": 0.8, "gap_between_the_same_states_in_r²SCAN_eV": 1.08, "gap_between_the_same_states_with_bare_exchange_eV": 6.5, "band_gap_with_spin_orbit_eV": 1.42, "gap_type_with_spin_orbit": "indirect, but nearly direct", "valence_top_with_spin_orbit_at": "near k = (0.06, 0.01, 0)", "least_direct_gap_with_spin_orbit_eV": 1.44}, "measured": ["Measured on ZnTe (cubic, F-43m): band gap 2.28 eV (300 K, direct).", "Measured on ZnTe (cubic, F-43m): band gap 2.26 eV (300 K).", "Measured on ZnTe (phase not stated): band gap 2.25 eV (direct, mainly room-temperature values).", "Measured on ZnTe (F-43m): band gap 2.26 eV (bulk).", "Measured on ZnTe (F-43m): band gap 2.3 eV (bulk)."], "ground_state": {"method": "r²SCAN+rVV10", "program": "dft", "energy_above_hull_meV_per_atom": 141, "band_gap_eV": 1.06, "band_gap_with_spin_orbit_eV": 0.92, "magnetic_order": "none"}, "notes_on_the_results": {"notes": ["G₀W₀ starts from r²SCAN without rVV10, whose gap on this structure is 1.08 eV.", "On 108 k-points, with the screening and the empty bands cut off at 100 eV, G₀W₀'s gap is an unconverged 1.60 eV. Extrapolating the mesh, from 54 and 108 points, changes that by +0.01 eV. Extrapolating the basis, by runs with harder PAW files and cutoffs of up to 260 eV on a coarser mesh, and by a remainder that is fitted to higher cutoffs in small cells, changes it by −0.04 eV. The numerical error is about ±0.05 eV, mostly from the basis.", "The remaining notes are on the crystal's structure and ground state.", "The crystal's relaxation began in space group P3_121 with 6 atoms in the primitive cell, and ended within 0.03 Å of the higher symmetry of space group P6_422.", "The crystal lies 141 meV per atom above another structure of this formula, a measured one (COD 1540181) in space group F-43m."]}, "run_times": {"this_property": ["G₀W₀@r²SCAN quasiparticle energies with their ground state, 5 runs (6 atoms): from 7 s (4 k-points, 389 bands, 100 eV screening cutoff) to 45 s (54 k-points, 389 bands, 100 eV screening cutoff) on 4 vCPUs (AMD EPYC), summing to 1.9 min.", "G₀W₀@r²SCAN quasiparticle energies with their ground state (6 atoms, 108 k-points, 389 bands, 100 eV screening cutoff): 33 s on 16 vCPUs (AMD EPYC).", "r²SCAN+rVV10 single point with band energies, 2 runs (6 atoms, 81 k-points): 6 s (bands at 2 k-points) and 8 s (bands at 23 k-points) on 4 vCPUs (Intel Xeon 6975P-C).", "r²SCAN single point, 2 runs (6 atoms): 7 s (81 k-points) and 10 s (243 k-points) on 4 vCPUs (AMD EPYC).", "r²SCAN single point with band energies, 4 runs (6 atoms, 81 k-points): from 7 s (bands at 7 k-points) to 15 s (bands at 68 k-points) on 4 vCPUs (AMD EPYC), summing to 40 s.", "r²SCAN+SOC single point with band energies (6 atoms, 81 k-points, with a search for the band edges over many further k-points): 10 s on 16 vCPUs (AMD EPYC).", "r²SCAN single point with band energies (6 atoms, 81 k-points, bands at 3 k-points): 3 s on 4 vCPUs (Intel Xeon 6975P-C).", "Together these used 24 vCPU-minutes."]}}